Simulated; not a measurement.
{"formula": "Fr2PuBr6", "space_group": "Fm-3m", "property": "magnetic ground state among collinear orders", "method": {"name": "r²SCAN+U (U = 1 eV on Pu)", "program": "dft", "known_error": "Our tests don't give its error for the magnetic order of a compound of Np or Pu, and it can choose the wrong order, or give one to a crystal that really has none."}, "notes": ["The moments are spins alone, and a site's is that within a sphere whose radius is about 0.4 of its atom's shortest bond.", "The values with spin–orbit coupling rest on a further run, with no atom moved and the spins started along c. All the others leave it out. A small change in an actinide's spin doesn't show that the coupling matters little.", "Nearly all the compounds of Fr from which the hull is built are copies of like elements' compounds, so a missing competing phase is likelier than usual.", "The moments on plutonium are the spins alone, without the orbital moment, which opposes the spin and is usually as large or larger. The real moments on plutonium, and their order, may be quite different, or they may vanish. With five 5f electrons plutonium's real moment is about 1 μB at most, and with six it is zero, so a larger spin here doesn't mean a larger real moment."], "caution": "Some of these results are doubtful; see the notes after them.", "structure": {"cell": {"a": 11.285}, "sites": [["Fr", "8c", 0.25, 0.25, 0.25], ["Pu", "4a", 0, 0, 0], ["Br", "24e", 0.2449, 0, 0]], "relaxed_in": "r²SCAN+U (U = 1 eV on Pu)", "starting_structure": "a guess, made by putting other elements into another crystal's structure, with its cell estimated from like compounds, by learned potentials and a fit to DFT's volumes"}, "values": {"magnetic_order": "antiferromagnetic", "kind_of_order_is_decided_in_this_method": true, "net_moment_μB_per_formula_unit": 0.0, "site_moments_μB": {"Pu": [4.03, -4.03], "Br": [0.04, -0.04]}, "with_spin_orbit": {"sizes_of_spin_moments_μB": {"Pu": 3.83}}, "without_it_on_the_same_k_points": {"sizes_of_spin_moments_μB": {"Pu": 4.03}}, "list_of_orders": [{"order": "the ground state's order (spins opposed in 2/3 of the Pu–Pu pairs at 7.94 Å and 1/3 at 8.02 Å)", "energy_meV_per_magnetic_atom": -0.6}, {"order": "spins opposed in 2/3 of the Pu–Pu pairs at 7.94 Å and 2/3 at 8.02 Å", "energy_meV_per_magnetic_atom": -0.4}, {"order": "parallel spins", "energy_meV_per_magnetic_atom": 0}, {"order": "spins opposed in none of the Pu–Pu pairs at 7.94 Å and all at 8.02 Å", "energy_meV_per_magnetic_atom": 0.6}]}, "ground_state": {"method": "r²SCAN+U", "program": "dft", "energy_above_hull_meV_per_atom": 0}, "notes_on_the_results": {"notes": ["By their coarse meshes of k-points, the list's energies can be several meV off.", "Spins are opposed in half of the Pu–Pu pairs at 7.98 Å and in all at 11.29 Å. The spins form alternating (111) layers, 6.5 Å apart. With its spins parallel, the net moment is 4.00 μB per formula unit, which counts the spin outside the spheres too. The spins lie 7.9 Å or more apart and hardly couple, so they would be paramagnetic at all but the lowest temperatures.", "This is the lowest state found from four collinear starts. The list's distances and energies, per Pu, are from rougher runs with fewer k-points, on the structure relaxed from parallel spins. With the full k-points, and relaxed only where that promised a gain, this state lies 0.6 meV per Pu below parallel spins. Relaxing this order promised next to no gain, so its structure is the one to which the parallel start relaxed.", "An order of the f orbitals strains the crystal by up to 1.0% and shifts atoms by up to 0.03 Å, which is averaged out in the structure that is given.", "The electrons with a U may settle in several states, and this is the lowest that a search found in this cell. The orbitals with a U have less symmetry than the starting structure, and the atoms were free to follow. A run that starts from free atoms' orbitals, with high parallel spins, ends instead in another insulating state. Before DFT's relaxation, which may have begun from a structure that a learned potential had relaxed, that lies 28 meV per atom above the lowest state that a search of the orbitals finds."]}}